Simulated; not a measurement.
{"formula": "MnCo3Sb12", "space_group": "R-3", "property": "relaxed structure and formation energy", "method": {"name": "r²SCAN", "program": "dft", "known_error": "On magnetic metals in our tests, it missed measured formation enthalpies by 0.08 eV per atom and volumes by 2% on average. Its competing phases and elements may have used any of our builds. Put on one zero, their energies agreed within 0.13 meV per atom in nine of ten, but about one magnetic run in fifty ended in another state."}, "notes": ["A learned potential took the relaxation's first steps, and DFT finished it. No distortion of lower symmetry was looked for, except any that an order of spins or orbitals brings, so the crystal may be unstable against one.", "The values with spin–orbit coupling rest on a further run, with no atom moved and the spins started along c. All the others leave it out.", "The hull is built from a list of measured and predicted phases of these elements, in the same method. Most of those were relaxed by a learned potential and then loosely by DFT, which in a few left the potential's cell as it was.", "In our tests the cohesive energies of 22 transition metals missed by 0.4 eV per atom on average, and a compound carries its elements' errors in proportion.", "The states at the Fermi level are averaged over about 0.1 eV.", "A label such as Sb1 counts that element's sites, in the structure's order.", "Our list of phases has no other structure of this formula, so none was compared.", "r²SCAN puts the magnetic metals Cr, Fe and Co too low in energy beside many of their compounds, so one that has been made can seem unstable, most of all where that element is among its competing phases. In our tests, the formation energies of CoSb, Co₂P, Zr₂Co, HfCo₂, FeGe, FeSi and Cr₃Si lay about 0.1 to 0.2 eV per atom above measured ones, but those of Pt's alloys with Cr or Fe (CrPt₃, FePt, FePt₃ and Fe₃Pt) lay about as far below.", "r²SCAN can give a metal moments that are too large, or that the real one lacks, and can choose the wrong order."], "values": {"formation_energy_eV_per_atom": -0.107, "energy_above_hull_meV_per_atom": 29, "cohesive_energy_eV_per_atom": 3.1, "band_gap_eV": 0.0, "states_at_fermi_level_per_eV_per_atom": 0.18, "unenhanced_sommerfeld_coefficient_mJ_per_K2_per_mol_of_atoms": 0.42, "density_g_per_cm3": 7.33, "volume_Å3_per_atom": 23.97, "magnetic_order": "ferrimagnetic", "kind_of_order_is_decided_in_this_method": true, "net_moment_μB_per_formula_unit": 2.01, "formation_energy_with_spin_orbit_eV_per_atom": -0.104, "band_gap_with_spin_orbit_eV": 0.0, "states_at_fermi_level_with_spin_orbit_per_eV_per_atom": 0.18, "dimensions_of_bonding": 3, "is_polar": false, "nearest_neighbours_Å": {"Co–Sb": 2.52, "Mn–Sb": 2.64}, "neighbours": {"Mn": "6 Sb at 2.64 Å [octahedron, angles 85 to 95°]", "Co": "6 Sb (2 at 2.52, 2 at 2.55 and 2 at 2.56 Å) [octahedron, angles 84 to 96°]", "Sb1": "1 Co at 2.52 Å, 1 Mn at 2.64 Å and 2 Sb at 2.88 and 3.01 Å", "Sb2": "2 Co at 2.55 and 2.56 Å (128° apart) and 2 Sb at 2.88 and 3.01 Å"}, "lowest_mixture_of_other_formulas": [{"formula": "CoSb3", "space_group": "Im-3", "share_of_atoms": 0.75, "formation_energy_eV_per_atom": -0.142, "structure_is_from": "the Materials Project"}, {"formula": "MnSb", "space_group": "P6_3/mmc", "share_of_atoms": 0.125, "formation_energy_eV_per_atom": -0.235, "structure_is_from": "the Materials Project"}, {"formula": "Sb", "share_of_atoms": 0.125}], "energy_above_that_mixture_meV_per_atom": 29}, "structure": {"cell": {"a": 12.988, "c": 7.876}, "sites": [["Mn", "3a", 0, 0, 0], ["Co", "9e", 0.5, 0, 0], ["Sb", "18f", 0.0063, 0.1765, 0.8258], ["Sb", "18f", 0.0577, 0.7837, 0.6165]], "relaxed_in": "r²SCAN", "before_relaxation": {"source": "a guess, made by putting other elements into another crystal's structure, and relaxing or resizing it with learned potentials", "space_group": "R-3", "cell": {"a": 12.994, "c": 7.914}, "sites": [["Mn", "3a", 0, 0, 0], ["Co", "9e", 0.5, 0, 0], ["Sb", "18f", 0.0062, 0.1772, 0.8255], ["Sb", "18f", 0.058, 0.7836, 0.6159]]}}, "notes_on_the_results": {"notes": ["The formation energy is relative to antiferromagnetic δ-Mn (lower in r²SCAN than its usual form), ferromagnetic fcc Co (lower in r²SCAN than its usual form) and rhombohedral Sb.", "The relaxed crystal is itself among the listed phases, one built by analogy with a form of Co₃NiSb₁₂."]}, "run_times": {"relaxation_and_ground_state": ["The learned potential PET-OMat, first guess at the structure, which DFT may not use (16 atoms): 8 s on 4 vCPUs (Intel Xeon).", "r²SCAN single point (16 atoms, 3×3×3 k-mesh, spin-polarised): 20 s on 4 vCPUs (AMD EPYC).", "r²SCAN single point, 10 runs (spin-polarised): from 11 s (16 atoms, 108 k-points, light settings) to 4.0 min (64 atoms, 72 k-points) on 16 vCPUs (AMD EPYC), summing to 11 min.", "r²SCAN relaxation, 3 runs (spin-polarised): from 28 s (16 atoms, 5×5×5 k-mesh, 6 steps) to 3.5 min (64 atoms, 32 k-points, 5 steps) on 16 vCPUs (AMD EPYC), summing to 5.8 min.", "r²SCAN single point with band energies, 3 runs (16 atoms, 256 k-points, spin-polarised): from 31 s (bands at 3 k-points) to 43 s (bands at 107 k-points) on 16 vCPUs (AMD EPYC), summing to 1.8 min.", "r²SCAN single point with density of states (16 atoms, 4×4×4 k-mesh, 8×8×8 k-mesh for the density of states, spin-polarised): 26 s on 16 vCPUs (AMD EPYC).", "r²SCAN+SOC single point with density of states (16 atoms, 4×4×4 k-mesh, 8×8×8 k-mesh for the density of states): 85 s on 16 vCPUs (AMD EPYC).", "Together these used 5.6 vCPU-hours."]}}